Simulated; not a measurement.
{"formula": "TaCo4Al5", "space_group": "P4/mmm", "property": "relaxed structure and formation energy", "method": {"name": "r²SCAN", "program": "dft", "known_error": "On magnetic metals in our tests, it missed measured formation enthalpies by 0.08 eV per atom and volumes by 2% on average. Its competing phases and elements may have used any of our builds. Put on one zero, their energies agreed within 0.13 meV per atom in nine of ten, but about one magnetic run in fifty ended in another state."}, "notes": ["A learned potential took the relaxation's first steps, and DFT finished it. No distortion of lower symmetry was looked for, except any that an order of spins or orbitals brings, so the crystal may be unstable against one.", "The values with spin–orbit coupling rest on a further run, with no atom moved and the spins started along c. All the others leave it out.", "The hull is built from a list of measured and predicted phases of these elements, in the same method. Most of those were relaxed by a learned potential and then loosely by DFT, which in a few left the potential's cell as it was.", "In our tests the cohesive energies of 22 transition metals missed by 0.4 eV per atom on average, and a compound carries its elements' errors in proportion.", "The states at the Fermi level are averaged over about 0.1 eV.", "A label such as Co1 counts that element's sites, in the structure's order.", "The formation energy is relative to bcc Ta, ferromagnetic fcc Co (lower in r²SCAN than its usual form) and fcc Al.", "Our list of phases has no other structure of this formula, so none was compared.", "r²SCAN puts the magnetic metals Cr, Fe and Co too low in energy beside many of their compounds, so one that has been made can seem unstable, most of all where that element is among its competing phases. In our tests, the formation energies of CoSb, Co₂P, Zr₂Co, HfCo₂, FeGe, FeSi and Cr₃Si lay about 0.1 to 0.2 eV per atom above measured ones, but those of Pt's alloys with Cr or Fe (CrPt₃, FePt, FePt₃ and Fe₃Pt) lay about as far below.", "r²SCAN can give a metal moments that are too large, or that the real one lacks, and can choose the wrong order."], "caution": "Some of these results are doubtful; see the notes after them.", "structure": {"cell": {"a": 2.838, "c": 15.374}, "sites": [["Ta", "1a", 0, 0, 0], ["Co", "2g", 0, 0, 0.2228], ["Co", "2g", 0, 0, 0.4079], ["Al", "1d", 0.5, 0.5, 0.5], ["Al", "2h", 0.5, 0.5, 0.1325], ["Al", "2h", 0.5, 0.5, 0.3158]], "relaxed_in": "r²SCAN", "before_relaxation": {"source": "a calculated one from the Alexandria database", "space_group": "P4/mmm", "cell": {"a": 2.853, "c": 15.501}, "sites": [["Ta", "1a", 0, 0, 0], ["Co", "2g", 0, 0, 0.2231], ["Co", "2g", 0, 0, 0.408], ["Al", "1d", 0.5, 0.5, 0.5], ["Al", "2h", 0.5, 0.5, 0.1313], ["Al", "2h", 0.5, 0.5, 0.3152]]}}, "values": {"formation_energy_eV_per_atom": -0.486, "energy_above_hull_meV_per_atom": 21, "cohesive_energy_eV_per_atom": 4.97, "band_gap_eV": 0.0, "states_at_fermi_level_per_eV_per_atom": 0.31, "unenhanced_sommerfeld_coefficient_mJ_per_K2_per_mol_of_atoms": 0.73, "density_g_per_cm3": 7.4, "volume_Å3_per_atom": 12.38, "magnetic_order": "antiferromagnetic", "kind_of_order_is_decided_in_this_method": true, "net_moment_μB_per_formula_unit": 0.0, "formation_energy_with_spin_orbit_eV_per_atom": -0.485, "band_gap_with_spin_orbit_eV": 0.0, "states_at_fermi_level_with_spin_orbit_per_eV_per_atom": 0.31, "dimensions_of_bonding": 3, "is_polar": false, "nearest_neighbours_Å": {"Co–Al": 2.44, "Ta–Ta": 2.84}, "neighbours": {"Ta": "4 Ta at 2.84 Å and 8 Al at 2.86 Å [cuboctahedron]", "Co1": "8 Al (4 at 2.44 and 4 at 2.46 Å) and 5 Co (4 at 2.84 and 1 at 2.85 Å)", "Co2": "8 Al at 2.46 Å and 6 Co (1 at 2.83, 4 at 2.84 and 1 at 2.85 Å)", "Al1": "8 Co at 2.46 Å and 6 Al (2 at 2.83 and 4 at 2.84 Å)", "Al2": "4 Co at 2.44 Å, 5 Al (1 at 2.82 and 4 at 2.84 Å) and 4 Ta at 2.86 Å", "Al3": "8 Co at 2.46 Å and 6 Al (1 at 2.82, 1 at 2.83 and 4 at 2.84 Å)"}, "shortest_distances_of_other_pairs_Å": {"Ta–Co": 3.43}, "lowest_mixture_of_other_formulas": [{"formula": "CoAl", "space_group": "Pm-3m", "share_of_atoms": 0.7, "formation_energy_eV_per_atom": -0.537, "structure_is_from": "the Materials Project"}, {"formula": "Ta2CoAl3", "space_group": "P6_3/mmc", "share_of_atoms": 0.3, "formation_energy_eV_per_atom": -0.436, "structure_is_from": "OQMD"}], "energy_above_that_mixture_meV_per_atom": 21}, "notes_on_the_results": {"notes": ["The relaxed crystal is itself among the listed phases, one from Alexandria.", "In its magnetic order, a distortion strains the crystal by up to 0.7%, which is averaged out in the structure that is given."]}, "run_times": {"relaxation_and_ground_state": ["The learned potential PET-OMat, first guess at the structure, which DFT may not use (10 atoms): 10 s on 4 vCPUs (AMD EPYC).", "r²SCAN single point, 13 runs: from 8 s (10 atoms, 288 k-points, light settings) to 47 s (20 atoms, 144 k-points, spin-polarised, light settings) on 4 vCPUs (AMD EPYC), summing to 5.1 min.", "r²SCAN single point, 13 runs (spin-polarised): from 7 s to 28 s (both of those: 20 atoms, 144 k-points, light settings) on 16 vCPUs, summing to 3.5 min.", "r²SCAN relaxation, 3 runs (spin-polarised, 5 steps): from 14 s (10 atoms, 324 k-points) to 36 s (20 atoms, 243 k-points) on 16 vCPUs (AMD EPYC), summing to 82 s.", "r²SCAN single point, 5 runs (20 atoms, 144 k-points, spin-polarised, light settings): 3.3 to 8.0 min each on 4 vCPUs (AMD EPYC), summing to 26 min.", "r²SCAN single point (20 atoms, 144 k-points, spin-polarised, light settings): 2.4 min on 16 vCPUs (AMD EPYC).", "r²SCAN single point with band energies (20 atoms, 392 k-points, bands at 179 k-points, spin-polarised): 56 s on 16 vCPUs (AMD EPYC).", "r²SCAN single point with density of states (20 atoms, 70 k-points, 560-point k-mesh for the density of states, spin-polarised): 28 s on 16 vCPUs (AMD EPYC).", "r²SCAN+SOC single point with density of states (20 atoms, 70 k-points, 560-point k-mesh for the density of states): 90 s on 16 vCPUs (AMD EPYC).", "Together these used 4.8 vCPU-hours."]}}